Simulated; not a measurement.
{"formula": "AuCrI4", "space_group": "C2/c", "property": "Bader charges", "method": {"name": "r²SCAN+U+rVV10 (U = 1 eV on Cr), with Bader's analysis of the density", "program": "our DFT code", "known_error": "In our tests on over 100 crystals, our DFT code's and VASP's mean charges of an element differed by 0.01 e in the median, and by about 0.3 e at most, in perchlorates, where our DFT code's match a calculation with all the electrons."}, "notes": ["Sites are numbered by element in the order of the structure's list, and are given only where an element's atoms differ by 0.05 e or more.", "A Bader charge is not an oxidation state: in a salt it's usually smaller, and in an alloy it also counts how the atoms share the space.", "Our own script averages the atoms' charges, and gives any maximum of the density on a bond between two like atoms of a non-metal or metalloid to those atoms.", "The values leave out spin–orbit coupling.", "The remaining notes are on the crystal's structure and ground state.", "In our tests on five chlorides and bromides, the gap in r²SCAN with a U was up to 1.5 eV too narrow.", "With spin–orbit coupling a gap in r²SCAN+U+rVV10 is usually too narrow, so it needn't be nearer the real one than the gap without.", "r²SCAN+U+rVV10 can choose the wrong magnetic order, or give one to a crystal that really has none."], "caution": "The crystal's structure or ground state is in some doubt; see the notes after the results.", "structure": {"cell": {"a": 7.037, "b": 19.799, "c": 6.894, "beta": 97.81}, "sites": [["Au", "4e", 0, 0.1556, 0.25], ["Cr", "4e", 0, 0.5514, 0.25], ["I", "8f", 0.2232, 0.4537, 0.4565], ["I", "8f", 0.2193, 0.3472, 0.9517]], "relaxed_in": "r²SCAN+U+rVV10 (U = 1 eV on Cr)", "starting_structure": "a calculated one from the Alexandria database"}, "values": {"mean_charges_e": {"Au": 0.01, "Cr": 1.23, "I": -0.31}, "charges_of_unlike_sites_e": {"I1": -0.41, "I2": -0.22}, "mean_basin_volumes_Å3": {"Au": 32.9, "Cr": 11.8, "I": 43.2}}, "ground_state": {"method": "r²SCAN+U+rVV10", "program": "our DFT code", "energy_above_hull_meV_per_atom": 92, "magnetic_order": "ferromagnetic", "kind_of_order_is_decided_in_this_method": false}, "notes_on_the_results": {"notes": ["The basins leave out 9% of the cell, where the density is under 0.001 electrons per bohr³.", "The remaining notes are on the crystal's structure and ground state.", "The magnetic order is undecided, since the lowest states are too close to rank with confidence.", "The gap depends on the order: in r²SCAN+U+rVV10 and on the same k-points, another state, with opposed spins and no net moment, has a gap that is 0.10 eV wider."]}, "run_times": {"this_property": ["Our DFT code, r²SCAN+U+rVV10 single point with Bader charges (12 atoms, 96 k-points, spin-polarised): 95 s on 16 vCPUs (Intel Xeon)."]}}